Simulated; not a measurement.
{"formula": "K2Al2O3F2", "space_group": "C2/m", "property": "Seebeck coefficient against doping and temperature", "of": {"carriers": "electrons"}, "method": {"name": "Boltzmann equation at a constant relaxation time, on HSE06's bands with spin–orbit coupling, as our own script fitted them to its levels and r²SCAN's", "program": "The DFT code and BoltzTraP2 26.3.1", "known_error": "In our only tests with gaps over 1 eV in r²SCAN, on three oxides and TiCoSb, whose gaps reach 2.2 eV, it fell short of all 14 measured coefficients, typically by a third."}, "notes": ["BoltzTraP2 interpolated the bands from 198 k-points that symmetry leaves distinct, and misses further points near the edges by about 1 meV.", "Each mass is that of one parabolic band with as many electrons and the same conductivity or Seebeck coefficient.", "The values without an axis are for grains of all orientations side by side. In so low a symmetry the axes are the conductivity's principal ones, which are found anew at each doping and temperature.", "While one sign of carrier conducts, the coefficient depends on how the relaxation time changes with energy, and not on its length. The second set of values has scattering in proportion to the density of states, which in doped crystals missed measurements by more, nearly always falling short, and sometimes had the wrong sign.", "The highest power factor is sought among the dopings of 10¹⁷ to 10²¹ per cm³ that give the coefficient the carriers' own sign, and leave the Fermi level within 0.5 eV of the gap.", "Doping only moves the Fermi level in the static crystal's bands, which is crude at 10²¹ per cm³. Phonon drag and polarons are left out, and whether the crystal can be so doped or so heated isn't calculated.", "The remaining notes are on the crystal's structure and ground state.", "The gap in r²SCAN is typically 20 to 30% too narrow, by our tests."], "caution": "Some of these results are doubtful; see the notes after them.", "values": {"net_doping_per_cm3": [1e+18, 1e+19, 1e+20, 1e+21], "seebeck_coefficient_microvolt_per_K": {"300 K": [-404, -213, -68, null], "600 K": [-493, -298, -124, null], "900 K": [-546, -350, -166, null]}, "seebeck_coefficient_with_scattering_by_density_of_states_microvolt_per_K": {"300 K": [-355, -171, -45, null], "600 K": [-446, -252, -89, null], "900 K": [-498, -302, -125, null]}, "seebeck_coefficient_by_axis_microvolt_per_K": {"best conducting": {"300 K": [-404, -213, -68, null], "600 K": [-493, -297, -123, null], "900 K": [-546, -350, -166, null]}, "second": {"300 K": [-404, -213, -68, null], "600 K": [-493, -298, -124, null], "900 K": [-546, -350, -166, null]}, "third": {"300 K": [-404, -213, -68, null], "600 K": [-493, -298, -124, null], "900 K": [-546, -350, -166, null]}}, "conductivity_over_relaxation_time_1e18_per_ohm_m_s": {"300 K": [0.056, 0.56, 5.4, null], "600 K": [0.055, 0.55, 5.4, null], "900 K": [0.054, 0.54, 5.3, null]}, "conductivity_over_relaxation_time_by_axis_1e18_per_ohm_m_s": {"best conducting": {"300 K": [0.057, 0.57, 5.5, null], "600 K": [0.056, 0.55, 5.4, null], "900 K": [0.055, 0.54, 5.3, null]}, "second": {"300 K": [0.056, 0.56, 5.4, null], "600 K": [0.055, 0.55, 5.4, null], "900 K": [0.054, 0.54, 5.3, null]}, "third": {"300 K": [0.056, 0.56, 5.4, null], "600 K": [0.055, 0.55, 5.4, null], "900 K": [0.054, 0.54, 5.3, null]}}, "fermi_level_above_the_conduction_band_bottom_eV": {"300 K": [-0.06, 0.01, 0.15, null], "600 K": [-0.17, -0.04, 0.14, null], "900 K": [-0.3, -0.12, 0.11, null]}, "conductivity_mass_in_electron_masses": {"300 K": [0.5, 0.5, 0.52, null], "600 K": [0.51, 0.51, 0.52, null], "900 K": [0.52, 0.52, 0.53, null]}, "seebeck_mass_in_electron_masses": {"300 K": [0.5, 0.5, 0.5, null], "600 K": [0.5, 0.5, 0.5, null], "900 K": [0.5, 0.5, 0.51, null]}, "highest_power_factor_over_relaxation_time_1e10_W_per_m_K2_s": {"300 K": 2.9, "600 K": 8.2, "900 K": 15}, "doping_at_that_power_factor_per_cm3": {"300 K": 3e+19, "600 K": 9e+19, "900 K": 2e+20}, "seebeck_coefficient_at_that_power_factor_microvolt_per_K": {"300 K": -130, "600 K": -131, "900 K": -132}, "gap_of_these_bands_eV": 5.83}, "structure": {"cell": {"a": 11.251, "b": 8.147, "c": 6.087, "beta": 91.72}, "sites": [["K", "4i", 0.1002, 0, 0.7421], ["K", "4i", 0.3387, 0, 0.3311], ["Al", "8j", 0.1257, 0.2982, 0.1468], ["O", "4e", 0.25, 0.25, 0], ["O", "4g", 0, 0.2363, 0], ["O", "4i", 0.3762, 0, 0.7646], ["F", "8j", 0.1318, 0.1834, 0.388]], "relaxed_in": "r²SCAN", "starting_structure": "a calculated one from the Materials Project"}, "ground_state": {"method": "r²SCAN", "program": "dft", "energy_above_hull_meV_per_atom": 23, "magnetic_order": "none"}, "notes_on_the_results": {"notes": ["The bands are r²SCAN's, corrected by a fit to HSE06's own levels at 38 k-points. Near the edges the fit misses a point that is left out of it by about 1 meV, on average.", "The bands have a gap of 5.83 eV, against a gap of 4.80 eV in r²SCAN with spin–orbit coupling.", "Within 0.3 eV of their bottom, the conduction bands have minima at Γ (one valley).", "A null Seebeck coefficient at one doping is where the Fermi level would lie over 0.5 eV beyond the gap, which wasn't calculated."]}, "run_times": {"this_property": ["r²SCAN+SOC single point with band energies, 5 runs (18 atoms, 32 k-points): from 12 s (bands at 8 k-points) to 32 s (bands at 82 k-points) on 16 vCPUs (AMD EPYC), summing to 1.8 min.", "Gaussian-process model of a hybrid's correction to the bands, 3 runs: 1 to 2 s each on 4 vCPUs (AMD EPYC), summing to 5 s.", "HSE06+SOC single point with band energies, 2 runs (18 atoms, 18 k-points, light settings): 73 s (bands at 12 k-points) and 92 s (bands at 18 k-points) on 16 vCPUs (AMD EPYC).", "BoltzTraP2, band interpolation and Boltzmann transport (18 atoms, 8 bands, 198 irreducible k-points): 6 s on 4 vCPUs (AMD EPYC).", "BoltzTraP2, band interpolation and search for valleys (18 atoms, 8 bands, 198 irreducible k-points): 3 s on 4 vCPUs (AMD EPYC).", "Together these used 73 vCPU-minutes."]}}